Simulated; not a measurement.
{"formula": "Tl2GeTeO6", "space_group": "R3", "property": "effective masses", "method": {"name": "r²SCAN+rVV10 without spin–orbit coupling or phonons, as the bare bands' conductivity masses, averaged over each edge's carriers at 300 K", "program": "The DFT code and BoltzTraP2 26.3.1", "known_error": "In our tests against HSE06 with spin–orbit coupling, r²SCAN's mean masses were 8% off for the electrons of 12 semiconductors and 13% off for the holes of nine, which were mostly too light."}, "notes": ["A carrier's mass is the harmonic mean over directions.", "The distance to the next band is the least at one k-point, among the states within 0.1 eV of the edge.", "Spin–orbit coupling on its heavy atoms can change the masses markedly.", "Coordinates of k are in the reciprocal axes of the conventional cell.", "The remaining notes are on the crystal's structure and ground state.", "The gap in r²SCAN+rVV10 is typically 20 to 30% too narrow, by our tests.", "With spin–orbit coupling a gap in r²SCAN+rVV10 is usually too narrow, so it needn't be nearer the real one than the gap without."], "caution": "Some of these results are doubtful; see the notes after them.", "values": {"electron_mass_mₑ": 0.99, "electron_masses_by_direction_mₑ": {"in the ab plane": 0.75, "along c": 2.8}, "electron_density_of_states_mass_mₑ": 3.3, "effective_density_of_conduction_states_at_300_K_per_cm3": 1.5e+20, "conduction_bottom_at": "Γ", "distance_to_the_next_conduction_band_eV": 0.78, "hole_mass_mₑ": 0.62, "hole_masses_by_direction_mₑ": {"in the ab plane": 0.82, "along c": 0.41}, "hole_density_of_states_mass_mₑ": 0.64, "effective_density_of_valence_states_at_300_K_per_cm3": 1.3e+19, "valence_top_at": "Γ", "distance_to_the_next_valence_band_eV": 1.83}, "structure": {"cell": {"a": 5.097, "c": 21.817}, "sites": [["Tl", "3a", 0, 0, 0], ["Tl", "3a", 0, 0, 0.2436], ["Ge", "3a", 0, 0, 0.4551], ["Te", "3a", 0, 0, 0.7884], ["O", "9b", 0.0045, 0.6209, 0.1709], ["O", "9b", 0.0044, 0.3836, 0.0725]], "relaxed_in": "r²SCAN+rVV10", "starting_structure": "a calculated one, made by putting other elements into a structure from the Materials Project or the Crystallography Open Database and relaxing it with the learned potential PET-OMat"}, "ground_state": {"method": "r²SCAN+rVV10", "program": "dft", "energy_above_hull_meV_per_atom": 0, "magnetic_order": "none"}, "notes_on_the_results": {"notes": ["HSE06 puts the conduction bottom near k = (0.63, −0.3, 0.32), so the electrons' masses may differ from these."]}, "run_times": {"this_property": ["r²SCAN+rVV10 single point with band energies, 2 runs (10 atoms, 81 k-points): 16 s (bands at 56 k-points) and 20 s (bands at 15 k-points) on 4 vCPUs.", "r²SCAN+rVV10 single point with band energies, 4 runs (10 atoms, 81 k-points): from 13 s (bands at 290 k-points) to 20 s (bands at 320 k-points) on 16 vCPUs (AMD EPYC), summing to 62 s.", "BoltzTraP2, band interpolation and Boltzmann transport (10 atoms, 2 bands, 589 irreducible k-points): 30 s on 4 vCPUs (AMD EPYC).", "Together these used 21 vCPU-minutes."]}}